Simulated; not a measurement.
{"formula": "SrPtCuSb2", "space_group": "P4/nmm", "property": "Bader charges", "method": {"name": "r²SCAN, with Bader's analysis of the density", "program": "our DFT code", "known_error": "In our tests on over 100 crystals, our DFT code's and VASP's mean charges of an element differed by 0.01 e in the median, and by about 0.3 e at most, in perchlorates, where our DFT code's match a calculation with all the electrons."}, "notes": ["Sites are numbered by element in the order of the structure's list, and are given only where an element's atoms differ by 0.05 e or more.", "A Bader charge is not an oxidation state: in a salt it's usually smaller, and in an alloy it also counts how the atoms share the space.", "Our own script averages the atoms' charges, and gives any maximum of the density on a bond between two like atoms of a non-metal or metalloid to those atoms.", "Electrons between the atoms, as in an electride, count as an atom's unless the density has a maximum there.", "The values leave out spin–orbit coupling."], "structure": {"origin_choice": 2, "cell": {"a": 4.611, "c": 10.845}, "sites": [["Sr", "2c", 0.25, 0.25, 0.242], ["Pt", "2c", 0.25, 0.25, 0.6273], ["Cu", "2a", 0.75, 0.25, 0], ["Sb", "2b", 0.75, 0.25, 0.5], ["Sb", "2c", 0.25, 0.25, 0.873]], "relaxed_in": "r²SCAN", "starting_structure": "a calculated one from the Open Quantum Materials Database"}, "values": {"mean_charges_e": {"Sr": 1.45, "Pt": -1.2, "Cu": -0.09, "Sb": -0.08}, "charges_of_unlike_sites_e": {"Sb1": 0.37, "Sb2": -0.53}, "mean_basin_volumes_Å3": {"Sr": 19.4, "Pt": 26.3, "Cu": 17.2, "Sb": 26.2}}, "ground_state": {"method": "r²SCAN", "program": "our DFT code", "energy_above_hull_meV_per_atom": 36, "magnetic_order": "none"}, "run_times": {"this_property": ["Our DFT code, r²SCAN single point with Bader charges (10 atoms, 384 k-points): 31 s on 4 vCPUs (AMD EPYC)."]}}